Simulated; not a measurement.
{"material": "amorphous La₀.₉Zr₀.₁O₁.₅₅ on 4H-SiC", "family": "amorphous insulators on GaN and silicon carbide", "design": {"channel": "4H-SiC", "host": "La", "guest": "Zr", "share": 0.1, "nitrogen": 0}, "what": "one cell of amorphous La₀.₉Zr₀.₁O₁.₅₅", "formula": "La32Zr4O56", "method": "Quenched from the melt with the learned potential PET-MAD, which also gave the vibrations, and relaxed with its cell in r²SCAN (our DFT code). The gap with vibrations is from one snapshot, so its difference from the gap at rest is noisy. A gap is at Γ. It passes over one filled level for every 20 anions, and up to as many empty ones that are spread over fewer than ten atoms. The optical permittivity is from r²SCAN in VASP.", "check_against_measurements": {"summary": "Barriers for holes were compared with 18 photoemission values from three groups, mostly of simple oxides on GaN. A change of insulator within one group's values was 0.63 eV off, against 1.03 eV for predicting no change, but among the metal oxides alone it was hardly better than predicting no change. Barriers for electrons failed the same check (1.6 eV off, no better than no change), and oxynitrides, the interface's own dipole and the other properties are unchecked.", "properties": {"barrier for holes": {"bar": "missed, with an error in a change of 0.63 eV, where 0.5 was allowed and predicting no change gives 1.03", "least_change_taken_as_resolved": "0.65 eV"}}, "failed": {"barrier for electrons": "an error in a change of 1.63 eV, against a bar of 0.50 and 1.60 for predicting no change"}}, "known_limit": "Against 12 measured cases on GaN and SiC, ten of this method's conduction edges were within about 0.8 eV, as often high as low. MgO's was about 3 eV too low, and that of an oxide of Al and Ti 1.5 eV too high. So a change in the barrier for electrons between insulators was no better than predicting none.", "caveats": ["By our own rule, a cell is partly crystallised if its cations' strongest Bragg peak is over half a perfect crystal's. Glassy ones have 0.15 to 0.4 of it, and some lie between.", "The hybrid's gaps of these glasses can miss those of real films by about 2 eV either way. Silica's is 9.9 eV against a measured 8.9 (Afanas'ev and Stesmans, 2000), and MgO's barriers on GaN are 2.3 eV for holes and 0.1 for electrons, against a measured 1.2 and 2.8 (Supardan and colleagues, 2019)."], "quench_ps": 13.8, "partly_crystallised": true, "density_g_cm3": 6.198, "optical_permittivity_zz": 4.339, "gap_ev": {"r2scan": 3.834, "hse06": 4.819, "dielectric_dependent_pbe0": 5.39, "dielectric_dependent_pbe0_with_vibrations": 5.335}, "cations": {"La": {"anions_around": 6.531, "median_bond_angstrom": 2.455}, "Zr": {"anions_around": 5.75, "median_bond_angstrom": 2.113}}, "largest_force_left_ev_angstrom": 0.033, "structure_from_learned_potential": {"lattice_angstrom": [[11.484, 0.0, 0.0], [0.0, 11.484, 0.0], [0.0, 0.0, 11.484]], "sites_fractional": [["O", 0.3797, 0.1085, 0.5641], ["O", 0.249, 0.0958, 0.2593], ["Zr", 0.6693, 0.9754, 0.1197], ["La", 0.7294, 0.5417, 0.1932], ["O", 0.0376, 0.7523, 0.7604], ["La", 0.521, 0.2305, 0.6634], ["La", 0.176, 0.7115, 0.3504], ["La", 0.4854, 0.2277, 0.0262], ["O", 0.1938, 0.5332, 0.4751], ["O", 0.0293, 0.2534, 0.5065], ["O", 0.3883, 0.9455, 0.3702], ["O", 0.6295, 0.9496, 0.9486], ["O", 0.6492, 0.7297, 0.7814], ["La", 0.3529, 0.5664, 0.1256], ["La", 0.5757, 0.7281, 0.989], ["O", 0.0912, 0.2425, 0.0128], ["O", 0.047, 0.8871, 0.2845], ["O", 0.5006, 0.5357, 0.8918], ["O", 0.7851, 0.8762, 0.2099], ["La", 0.7249, 0.5489, 0.5214], ["La", 0.7651, 0.0927, 0.8425], ["O", 0.2296, 0.7315, 0.1319], ["O", 0.2454, 0.9412, 0.7649], ["Zr", 0.3826, 0.1363, 0.3832], ["O", 0.1358, 0.7841, 0.533], ["O", 0.9883, 0.6286, 0.3169], ["O", 0.6658, 0.3535, 0.1166], ["La", 0.8679, 0.803, 0.3935], ["O", 0.1663, 0.5413, 0.9614], ["O", 0.4846, 0.8441, 0.6592], ["La", 0.1801, 0.1031, 0.8916], ["O", 0.0236, 0.1289, 0.7484], ["O", 0.3695, 0.0648, 0.0028], ["O", 0.5535, 0.1867, 0.4306], ["O", 0.3369, 0.2204, 0.7956], ["La", 0.016, 0.3972, 0.9095], ["La", 0.206, 0.2219, 0.6151], ["O", 0.9091, 0.9887, 0.4874], ["O", 0.5287, 0.8705, 0.1583], ["O", 0.8034, 0.7267, 0.5905], ["La", 0.6971, 0.4271, 0.9028], ["Zr", 0.6761, 0.8558, 0.65], ["O", 0.1512, 0.9457, 0.013], ["O", 0.3697, 0.6445, 0.329], ["La", 0.467, 0.6445, 0.7129], ["La", 0.2193, 0.2814, 0.1723], ["La", 0.9718, 0.9139, 0.1011], ["O", 0.9226, 0.4763, 0.5348], ["O", 0.7397, 0.6069, 0.9961], ["La", 0.3195, 0.931, 0.1494], ["La", 0.0449, 0.4179, 0.3834], ["La", 0.9166, 0.3127, 0.6595], ["O", 0.2756, 0.2767, 0.4265], ["La", 0.1931, 0.7622, 0.8972], ["La", 0.3904, 0.4716, 0.4439], ["La", 0.0944, 0.5975, 0.6389], ["O", 0.9772, 0.7466, 0.9988], ["O", 0.4273, 0.4155, 0.6413], ["La", 0.8525, 0.7045, 0.8318], ["O", 0.8239, 0.9117, 0.7489], ["La", 0.8715, 0.2444, 0.1257], ["La", 0.0178, 0.936, 0.6594], ["O", 0.3997, 0.7954, 0.9164], ["La", 0.5395, 0.762, 0.3449], ["La", 0.3097, 0.9065, 0.562], ["La", 0.7333, 0.0937, 0.4834], ["La", 0.4512, 0.9688, 0.8274], ["O", 0.1932, 0.4806, 0.2263], ["O", 0.157, 0.0388, 0.5354], ["O", 0.8265, 0.0543, 0.0442], ["La", 0.0578, 0.0831, 0.3724], ["O", 0.9159, 0.4453, 0.1005], ["O", 0.6269, 0.0309, 0.6914], ["La", 0.0436, 0.5996, 0.1211], ["O", 0.7324, 0.2491, 0.6251], ["O", 0.6239, 0.4343, 0.3607], ["O", 0.7768, 0.2125, 0.317], ["O", 0.8434, 0.2785, 0.9084], ["La", 0.3137, 0.431, 0.8352], ["O", 0.5989, 0.2351, 0.8588], ["O", 0.5497, 0.6251, 0.165], ["O", 0.4339, 0.2657, 0.2474], ["O", 0.2682, 0.6265, 0.7435], ["O", 0.8631, 0.4978, 0.7907], ["O", 0.5314, 0.6208, 0.5206], ["O", 0.7242, 0.6621, 0.3569], ["Zr", 0.6134, 0.2786, 0.2843], ["O", 0.604, 0.1241, 0.1678], ["O", 0.348, 0.3742, 0.0328], ["O", 0.0318, 0.2509, 0.2546], ["O", 0.1231, 0.3933, 0.7314], ["O", 0.6719, 0.8929, 0.4735]]}, "structure_after_r2scan": {"lattice_angstrom": [[11.412, -0.003, -0.037], [-0.003, 11.307, -0.1], [-0.037, -0.1, 11.849]], "sites_fractional": [["O", 0.3852, 0.1149, 0.5563], ["O", 0.2597, 0.0907, 0.2524], ["Zr", 0.6696, 0.972, 0.1203], ["La", 0.7264, 0.5401, 0.188], ["O", 0.0356, 0.7497, 0.761], ["La", 0.5255, 0.2304, 0.666], ["La", 0.1816, 0.719, 0.357], ["La", 0.4913, 0.2342, 0.0274], ["O", 0.1984, 0.5289, 0.4762], ["O", 0.0294, 0.2584, 0.5101], ["O", 0.3847, 0.9389, 0.378], ["O", 0.6309, 0.9373, 0.9531], ["O", 0.6483, 0.7193, 0.7705], ["La", 0.3465, 0.5681, 0.13], ["La", 0.5712, 0.7208, 0.9821], ["O", 0.0887, 0.2458, 0.0127], ["O", 0.045, 0.8919, 0.2912], ["O", 0.5023, 0.524, 0.8708], ["O", 0.7872, 0.8797, 0.2116], ["La", 0.7306, 0.5485, 0.5105], ["La", 0.776, 0.0876, 0.8462], ["O", 0.2218, 0.7381, 0.1434], ["O", 0.2474, 0.9405, 0.7717], ["Zr", 0.3871, 0.1328, 0.3797], ["O", 0.143, 0.7861, 0.538], ["O", 0.9932, 0.6324, 0.3207], ["O", 0.6709, 0.3432, 0.1189], ["La", 0.8669, 0.8073, 0.3907], ["O", 0.1662, 0.5478, 0.969], ["O", 0.4834, 0.8434, 0.6666], ["La", 0.1723, 0.1065, 0.8852], ["O", 0.9897, 0.1148, 0.7641], ["O", 0.3666, 0.0744, 0.9967], ["O", 0.5569, 0.1836, 0.4227], ["O", 0.3299, 0.221, 0.7904], ["La", 0.0126, 0.4055, 0.9153], ["La", 0.2197, 0.2422, 0.6075], ["O", 0.9106, 0.9929, 0.4903], ["O", 0.5321, 0.8621, 0.1584], ["O", 0.8035, 0.7331, 0.5808], ["La", 0.6978, 0.4248, 0.8934], ["Zr", 0.6747, 0.855, 0.6479], ["O", 0.1488, 0.951, 0.0097], ["O", 0.3727, 0.6435, 0.3274], ["La", 0.467, 0.6336, 0.6986], ["La", 0.2207, 0.2759, 0.1717], ["La", 0.9767, 0.9188, 0.1089], ["O", 0.9303, 0.4837, 0.5388], ["O", 0.739, 0.6034, 0.9903], ["La", 0.3261, 0.9309, 0.1363], ["La", 0.0454, 0.4209, 0.3823], ["La", 0.9183, 0.3179, 0.6594], ["O", 0.2682, 0.2668, 0.416], ["La", 0.1875, 0.7633, 0.8987], ["La", 0.3917, 0.4628, 0.4301], ["La", 0.0987, 0.5993, 0.6373], ["O", 0.9744, 0.7511, 0.001], ["O", 0.409, 0.4029, 0.6245], ["La", 0.8501, 0.707, 0.8343], ["O", 0.8203, 0.9035, 0.7507], ["La", 0.8782, 0.2443, 0.1253], ["La", 0.0128, 0.9341, 0.6584], ["O", 0.3904, 0.8062, 0.9403], ["La", 0.5391, 0.7682, 0.344], ["La", 0.3134, 0.9162, 0.5708], ["La", 0.7348, 0.0986, 0.4843], ["La", 0.4509, 0.9702, 0.8366], ["O", 0.1927, 0.4784, 0.2305], ["O", 0.1565, 0.0476, 0.5527], ["O", 0.8253, 0.0525, 0.0455], ["La", 0.0653, 0.0861, 0.3835], ["O", 0.9184, 0.4486, 0.1104], ["O", 0.6348, 0.0349, 0.6886], ["La", 0.0428, 0.6083, 0.128], ["O", 0.7256, 0.2745, 0.6188], ["O", 0.6494, 0.4287, 0.3524], ["O", 0.7759, 0.1891, 0.3065], ["O", 0.8433, 0.2819, 0.9161], ["La", 0.3103, 0.4308, 0.8422], ["O", 0.5972, 0.2271, 0.8595], ["O", 0.5453, 0.6143, 0.1506], ["O", 0.4352, 0.2835, 0.2564], ["O", 0.2704, 0.6236, 0.7506], ["O", 0.8643, 0.4969, 0.791], ["O", 0.5321, 0.6118, 0.5146], ["O", 0.7222, 0.6648, 0.3499], ["Zr", 0.6186, 0.2715, 0.2794], ["O", 0.5822, 0.1146, 0.1683], ["O", 0.3464, 0.3759, 0.0341], ["O", 0.0352, 0.2453, 0.2581], ["O", 0.1177, 0.3903, 0.7398], ["O", 0.6661, 0.8983, 0.4764]]}, "run_times": ["r²SCAN and HSE06 on the channel's crystal in our DFT code (8 atoms): 8 s on 16 vCPUs (Intel Xeon).", "melt, quench and vibrations of the glass with PET-MAD, 6 runs (92 atoms): 1,346 to 2,226 s each on 4 vCPUs (AMD EPYC).", "r²SCAN relaxation of the glass in our DFT code, 6 runs (92 atoms): 296 to 988 s each on 16 vCPUs (AMD EPYC, Intel Xeon).", "levels of the glass in our DFT code, once with HSE06 and twice with dielectric-dependent PBE0, 6 runs (92 atoms): 270 to 587 s each on 16 vCPUs (AMD EPYC, Intel Xeon).", "melt and quench of the insulator on the channel with PET-MAD, 10 runs (264 atoms): 1,138 to 2,673 s each on 16 vCPUs (AMD EPYC).", "r²SCAN relaxation of the stack in our DFT code, 10 runs (360 atoms): 321 to 1,353 s each on 16 vCPUs (Intel Xeon)."]}